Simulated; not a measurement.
{"formula": "MgGeN2", "space_group": "Cm", "property": "point defect", "of": {"defect": "Ce on Mg's site", "site": ["Mg", "2a", 0.2491, 0, 0.7536]}, "method": {"name": "r²SCAN supercell at one k-point, searched from several starting structures in PBEsol, corrected for its size, and set against HSE06's band edges", "program": "VASP 6.6.1, with our DFT code for the band edges and the permittivity, and pydefect 0.10.1 for the correction", "known_error": "Levels of a 4f shell weren't checked against measurement, but in r²SCAN Eu's lay 1.1 and 2.9 eV nearer the valence band, in two crystals, than an empirical model of spectra puts them; formation energies were 0.5 eV off for Schottky and Frenkel pairs, nearly all in halides, and a like calculation of neutral oxygen vacancies was 0.8 eV off."}, "notes": ["Where Ce has a partly filled d or f shell, its levels are less sure, since r²SCAN misplaces such a shell. Spin–orbit coupling is left out, though it is strong in the f shell of Ce.", "The remaining notes are on the crystal's structure and ground state.", "The gap in r²SCAN is typically 20 to 30% too narrow, by our tests."], "caution": "Some of these results are doubtful; see the notes after them.", "values": {"host_band_gap_eV": 2.76, "stable_charges": [2, 1, 0], "further_charges_may_be_stable": true, "transition_levels": [{"charges": "+2/+1", "above_valence_band_eV": 1.18, "below_conduction_band_eV": 1.58}, {"charges": "+1/0", "above_valence_band_eV": null, "below_conduction_band_eV": null}], "formation_energy_with_fermi_level_at_valence_band_top_eV": {"+2": -0.34, "+1": 0.84, "0": null}, "formation_energy_with_fermi_level_in_mid_gap_eV": 2.22, "growth_for_these_energies": {"chemical_potentials_from_elements_at_0_K_eV": {"Ce": -2.74, "Mg": -1.03}, "in_equilibrium_with": ["elemental Ge", "solid Mg₃N₂ from the Materials Project", "solid CeMgN₂ (structure by analogy)"]}, "unpaired_electrons": {"+2": 0, "+1": 1}, "capture_of_a_carrier": {"charge_before": 2, "captures": "electron", "zero_phonon_line_eV": 1.58, "relaxation_energy_eV": 0.51, "mean_phonon_energy_meV": 76, "huang_rhys_factor": 6.7, "classical_barrier_to_nonradiative_capture_eV": 0.56, "emission_peak_if_radiative_eV": 1.07, "emission_width_at_300_K_eV": 0.49}}, "structure": {"cell": {"a": 10.547, "b": 3.149, "c": 5.738, "beta": 98.56}, "sites": [["Mg", "2a", 0, 0, 0], ["Mg", "2a", 0.2491, 0, 0.7536], ["Ge", "2a", 0.4955, 0, 0.5144], ["Ge", "2a", 0.7463, 0, 0.2661], ["N", "2a", 0.2004, 0, 0.0944], ["N", "2a", 0.4428, 0, 0.7956], ["N", "2a", 0.6728, 0, 0.5405], ["N", "2a", 0.9296, 0, 0.3325]], "relaxed_in": "r²SCAN", "starting_structure": "a calculated one from the Alexandria database"}, "ground_state": {"method": "r²SCAN", "program": "our DFT code", "energy_above_hull_meV_per_atom": 99, "magnetic_order": "none"}, "notes_on_the_results": {"notes": ["Charges from +2 to −2 were calculated, in a supercell of 80 atoms whose images lie 10.5 Å apart. There, at one mean-value k-point, away from Γ, VASP relaxed 21 defect structures with PBEsol, and then, with r²SCAN, the best at each charge that the defect held. A relaxation stops, often at its first step in the second functional, once it is predicted to gain under 4 meV more in the first or 8 meV in the second, and that gain is counted. One that runs out of steps may have up to 50 meV left. The size correction (after Kumagai and Oba) uses a static permittivity of 7.8 to 10.1 by axis. Of two sites it is on the one that is lowest at a charge of +2, by 0.00 eV in PBEsol. Its other charges were started only there, and on another site its levels may differ.", "Aligned by the mean electrostatic potential, HSE06's valence-band top lies 0.62 eV below r²SCAN's, and its conduction-band bottom 0.19 eV above r²SCAN's, whose gap is 1.94 eV with the supercell's settings. Unless it is said below, a deep level stays put while those edges move, so its depth changes by that edge's shift.", "The level (+1/0) isn't given: a further electron may well be held like the one before it, but this method can't show how deeply. It isn't known whether the defect can turn negative.", "At a charge of +2, it has 4 N at 2.12 to 2.23 Å, where Mg had 4 N at 2.02 to 2.09 Å. At a charge of +1, with one unpaired electron and 90% of the atoms' spin on one Ce, it has 4 N at 2.23 to 2.31 Å, where Mg had 4 N at 2.02 to 2.09 Å.", "By these energies the crystal can't form from N₂ at 1000 K and 1 bar (−1.03 eV for N), so the growth that needs the least of that gas is taken, whether or not it is the best.", "At a charge of +2 the defect can capture an electron from the conduction-band bottom, which frees 1.58 eV. The atoms then move, by 1.2 amu^½ Å in mass-weighted distance, and give 0.51 eV to phonons, so the emission peaks at 1.07 eV. Of that relaxation, 0.18 eV is the correction for the cell's size, mostly for the ions' polarisation beyond it. The motion and its forces are only those within the cell. By the forces that set off that motion, the phonons' mean energy is 76 meV, and so the Huang–Rhys factor is 6.7. That makes the band 0.46 eV wide at half its height in the cold, and 0.49 eV at 300 K. The two states' parabolas cross 0.56 eV up, which is the classical barrier to capture without light. Any error in HSE06's gap passes into these energies. Stiff modes rule the phonons' mean energy, so the Huang–Rhys factor is a lower bound. This isn't the light of a transition within Ce's own d or f shells, which wasn't calculated. In our tests in GaN, this method's emission peaks were 0.15 to 0.9 eV too low.", "These further numbers aren't settled. By r²SCAN's own states, at +2, +1, 0, −1 and −2, (+1/0) lies 0.43 eV inside the conduction band. A carrier in a wide orbital is counted from its band edge there, and moves with it from r²SCAN to HSE06. The energy of so spread an electron depends on the cell. At its one k-point, the perfect crystal's lowest empty level lies 0.81 eV above the conduction-band bottom.", "These numbers aren't settled, and are only for information. With the Fermi level at the valence-band top, the formation energy came out at 3.56 eV or less at a charge of 0. A bound isn't a run's energy, but that of the next charge with a weakly bound carrier added.", "With the Fermi level at the valence-band top, the formation energy is 7.30 eV at a charge of −1 and 11.16 eV at −2. By these runs those charges are never stable, and in a larger cell the defect may not keep them.", "With the Fermi level less than 0.17 eV above the valence-band top its energy is below zero, so it would form until it had pushed the Fermi level back.", "Only the nearest neighbours are listed, so longer bonds may be left out. HSE06 often makes so wide a gap too narrow, by a few tenths of an eV or, in the widest, by over 2 eV, so levels may lie further from one edge or both than is given, and one just inside the true gap may be missed. The edges' error also passes into the formation energies of charged states, and of those with a shallow or localised carrier.", "The remaining notes are on the crystal's structure and ground state.", "The crystal lies 99 meV per atom above another structure of this formula, one from the Materials Project in space group Pna2_1."]}, "run_times": {"this_property": ["Our DFT code, r²SCAN single point (8 atoms, 96 k-points): 9 s on 4 vCPUs (Intel Xeon).", "Our DFT code, HSE06 single point with band energies (8 atoms, 96 k-points, bands at 2 k-points): 14 min on 16 vCPUs (Intel Xeon).", "Our DFT code, r²SCAN single point with band energies (8 atoms, 225 k-points, bands at 4 k-points): 12 s on 4 vCPUs (Intel Xeon).", "Our DFT code, r²SCAN DFPT Γ-point phonons, permittivity and Born charges with their ground state (8 atoms, 160 k-points, further k-points of its own for the field's response): 42 s on 16 vCPUs (Intel Xeon).", "pydefect, finite-size charge corrections, 22 runs: 2 s each on 4 vCPUs, summing to 44 s.", "Its runs, timed or not, include those on the perfect crystal, and any on an element, but not those behind its hull of competing phases."]}}